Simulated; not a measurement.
{"formula": "BiMoO4F", "space_group": "C2/m", "property": "effective masses", "method": {"name": "r²SCAN without spin–orbit coupling or phonons, as the bare bands' conductivity masses, averaged over each edge's carriers at 300 K", "program": "The DFT code and BoltzTraP2 26.3.1", "known_error": "Without spin–orbit coupling, masses in compounds of Tl, Pb, Bi, Po or At can be far off, and in our tests on two lead chalcogenides were about four times the measured ones or more."}, "notes": ["A carrier's mass is the harmonic mean over directions.", "The distance to the next band is the least at one k-point, among the states within 0.1 eV of the edge.", "Spin–orbit coupling on its heavy atoms can change the masses markedly.", "Coordinates of k are in the reciprocal axes of the conventional cell.", "The remaining notes are on the crystal's structure and ground state.", "With spin–orbit coupling a gap in r²SCAN is usually too narrow, so it needn't be nearer the real one than the gap without."], "values": {"electron_mass_mₑ": 2.7, "electron_masses_by_direction_mₑ": {"along a": 1.6, "along b": 3.0, "normal to the ab plane": 5.4}, "electron_density_of_states_mass_mₑ": 3.3, "effective_density_of_conduction_states_at_300_K_per_cm3": 1.5e+20, "conduction_bottom_at": "zone-boundary point k = (1, 0, −0.5)", "distance_to_the_next_conduction_band_eV": 0.32, "hole_mass_mₑ": 1.5, "hole_masses_by_direction_mₑ": {"along b": 1.2, "at 16° from [10−1]": 1.5, "at 3° from [101]": 2.2}, "hole_density_of_states_mass_mₑ": 2.3, "effective_density_of_valence_states_at_300_K_per_cm3": 8.8e+19, "valence_top_at": "near k = (0.59, 0, 0.24)", "distance_to_the_next_valence_band_eV": 0.41}, "structure": {"cell": {"a": 9.781, "b": 7.446, "c": 7.134, "beta": 107.71}, "sites": [["Bi", "4i", 0.2009, 0, 0.1305], ["Mo", "4i", 0.3493, 0, 0.7112], ["O", "4i", 0.2487, 0, 0.4589], ["O", "4i", 0.4684, 0, 0.2613], ["O", "8j", 0.1935, 0.3111, 0.1646], ["F", "4i", 0.011, 0, 0.8264]], "relaxed_in": "r²SCAN", "starting_structure": "a calculated one from the Alexandria database"}, "ground_state": {"method": "r²SCAN", "program": "dft", "energy_above_hull_meV_per_atom": 14, "magnetic_order": "none"}, "notes_on_the_results": {"notes": ["The remaining notes are on the crystal's structure and ground state.", "The crystal lies 14 meV per atom above another structure of this formula, one built by analogy with a form of YMoO₄F, in space group P2_1/c.", "Without spin–orbit coupling, a wide gap in r²SCAN of an oxide of Bi is typically within about 10% of the measured edge of absorption."]}, "run_times": {"this_property": ["r²SCAN single point with band energies, 5 runs (14 atoms, 45 k-points): from 8 s (bands at 70 k-points) to 17 s (bands at 320 k-points) on 16 vCPUs (AMD EPYC), summing to 64 s.", "r²SCAN single point with band energies (14 atoms, 45 k-points, bands at 1 k-point): 8 s on 4 vCPUs (AMD EPYC).", "BoltzTraP2, band interpolation and Boltzmann transport (14 atoms, 5 bands, 459 irreducible k-points): 6 s on 4 vCPUs (Intel Xeon).", "Together these used 18 vCPU-minutes."]}}